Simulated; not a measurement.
{"material": "amorphous Sb₃₈Ge₇Te₅₅", "family": "selector and phase-change alloys", "design": {"base": "Te", "second": "Sb", "second_percent": 38, "third": "Ge", "third_percent": 7, "fourth": null, "fourth_percent": 0}, "nominal_atomic_percent": {"Ge": 7.0, "Sb": 38.0, "Te": 55.0}, "method": "One cell of this glass, which learned potentials quenched from the melt and DFT then relaxed. One cell's values scatter about the glass's. The melts were cooled under a load, which was chosen to bring six trial glasses near their measured densities. So fast a quench leaves more disorder than a real glass has, and the composition may really crystallise or unmix. VASP then calculated the cells in r²SCAN+rVV10 at one k-point, without spin. A cell counts as relaxed if no force is over 0.15 eV/Å. A learned potential proposes how the ions follow a strain or a field, and directions in which it slides are pinned. That can leave one cell's modulus a fifth too high. The moduli are Voigt's averages, an upper bound. Neighbours are counted within 0.4 Å of the sum of their covalent radii but not across four-membered rings, and their means are over the atoms. The mean bond length averages each kind of bond's median. The formation energy is from the elements' crystals and molecules, whose runs had their own cutoff and k-meshes, with no correction. The electrons' responses are plain r²SCAN's. The spectrum is of independent electrons on a finer mesh, with the empty bands raised by HSE06's shift. Tauc's line is fitted where α is 100,000 to 400,000 per cm. The index is at 1550 nm, from that spectrum alone. The index leaves out the defects' absorption, below the Tauc gap or under 0.25 eV in r²SCAN. A nearly gapless cell's index can be a fifth from the others'.", "check_against_measurements": {"summary": "Against measurements on chalcogenide films and glasses, this method's mean error, and its root-mean-square error in a change, were: density 3% low and 4% (32 cases, and 1 with no value); Young's modulus 14% low and 20% (32 cases); index 7% high and 11% (18 cases); dielectric constant κ 4% high and 24% (8 cases, and 2 with no value); Tauc gap 22% low and 29% (27 cases). Over amorphous materials of all sorts, they were 1% high and 2% for 50 bond lengths, and 1% high and 13% for 53 coordination numbers. Between like materials the Tauc gap did no better than predicting no change. There were too few cases to judge dielectric constant κ. No formation energy or thermal conductivity was compared.", "properties": {"density": {"bar": "met", "least_change_taken_as_resolved": "10%"}, "Young's modulus": {"bar": "missed, with an error in a change of 20%, against a bar of 13% and 44% for predicting no change", "least_change_taken_as_resolved": "22%"}, "refractive index": {"bar": "missed, with an error in a change of 11%, against a bar of 3.5% and 22% for predicting no change", "least_change_taken_as_resolved": "13%"}, "mean bond length": {"bar": "missed, with an error in a change of 2.7% among films, against a bar of 2% and 22% for predicting no change", "least_change_taken_as_resolved": "4%"}, "mean coordination number": {"bar": "missed, with an error in a change of 13% (15% among films), against a bar of 10% and 69% for predicting no change", "least_change_taken_as_resolved": "17%"}}, "failed": {"Tauc gap, between like materials": "an error in a change of 29%, against a bar of 9% and 24% for predicting no change"}}, "atoms_in_the_cell": {"Ge": 7, "Sb": 38, "Te": 55}, "density_g_per_cm3": 5.877, "youngs_modulus_gpa": 20.104, "mean_coordination": 2.8, "mean_bond_length_angstrom": 2.891, "formation_energy_ev_per_atom": 0.017, "bulk_modulus_gpa": 18.872, "shear_modulus_gpa": 7.601, "failures": [], "structure_from_the_learned_potential": {"cubic_cell_side_angstrom": 14.956, "positions_angstrom": {"Ge": [[12.339, 12.35, 14.378], [12.247, 8.138, 4.776], [3.384, 9.645, 2.981], [6.94, 5.354, 3.636], [2.106, 13.134, 14.469], [3.214, 5.011, 14.012], [1.684, 4.69, 1.849]], "Sb": [[6.078, 11.563, 4.447], [5.168, 12.195, 11.967], [0.171, 5.779, 9.558], [9.354, 8.109, 8.121], [0.776, 7.956, 11.348], [11.159, 5.56, 8.129], [8.068, 10.737, 9.27], [11.853, 7.43, 0.705], [9.387, 7.955, 5.218], [7.372, 5.3, 0.055], [14.637, 10.989, 1.93], [2.999, 2.962, 7.473], [5.306, 8.387, 12.821], [1.173, 13.03, 7.29], [13.535, 9.814, 10.895], [10.26, 4.219, 2.392], [5.295, 14.218, 3.646], [0.371, 7.829, 4.062], [9.929, 1.44, 14.739], [5.975, 8.935, 2.631], [13.655, 4.094, 13.777], [10.586, 1.839, 6.163], [5.795, 13.996, 7.98], [1.32, 14.636, 3.734], [9.009, 9.379, 14.213], [11.417, 13.673, 12.214], [14.341, 0.393, 7.398], [3.68, 6.302, 5.23], [7.245, 3.915, 7.365], [8.902, 13.854, 13.689], [1.231, 11.564, 10.929], [1.496, 1.328, 0.37], [10.611, 2.021, 10.454], [2.904, 0.651, 11.41], [6.038, 4.75, 11.148], [10.859, 12.888, 7.95], [9.265, 14.008, 3.394], [14.219, 9.872, 8.047]], "Te": [[9.154, 4.387, 9.813], [1.035, 1.99, 9.312], [2.158, 9.341, 9.211], [1.046, 5.061, 4.532], [12.448, 1.017, 13.555], [10.848, 4.822, 14.476], [14.888, 1.801, 4.896], [5.225, 2.414, 9.188], [12.836, 6.018, 2.933], [7.52, 0.486, 5.132], [1.719, 8.202, 1.542], [9.397, 5.079, 5.398], [3.171, 12.136, 2.224], [12.067, 9.939, 2.82], [0.544, 14.32, 12.283], [11.276, 8.057, 11.268], [11.243, 1.62, 2.688], [9.002, 7.565, 1.728], [14.052, 7.14, 7.283], [14.796, 12.426, 4.852], [5.536, 9.619, 10.212], [2.508, 9.273, 5.46], [10.024, 11.795, 0.628], [8.384, 1.679, 12.198], [13.238, 13.256, 9.415], [5.252, 3.79, 5.06], [5.447, 3.437, 13.7], [7.36, 13.493, 10.382], [6.277, 7.928, 5.272], [14.549, 6.69, 14.148], [14.405, 3.071, 1.465], [1.659, 3.022, 13.018], [3.118, 5.85, 7.989], [8.829, 11.494, 4.882], [7.719, 7.02, 12.376], [2.7, 10.714, 13.172], [9.173, 0.718, 8.403], [7.602, 3.135, 2.034], [6.718, 6.513, 8.377], [6.44, 10.557, 14.44], [13.533, 13.616, 1.397], [3.173, 14.669, 6.011], [5.103, 6.374, 1.503], [11.482, 10.145, 7.085], [4.426, 14.489, 13.819], [11.863, 14.278, 5.633], [12.529, 5.427, 10.767], [3.475, 13.242, 9.733], [9.857, 10.739, 11.492], [7.113, 13.743, 1.526], [3.517, 5.992, 11.432], [13.874, 10.294, 14.157], [5.325, 11.3, 7.167], [3.322, 2.501, 2.147], [12.625, 2.999, 7.736]]}}, "structure_relaxed_by_dft": {"cubic_cell_side_angstrom": 15.087, "positions_angstrom": {"Ge": [[12.494, 12.59, 14.496], [12.736, 8.219, 4.722], [3.307, 9.754, 3.193], [6.977, 5.386, 3.68], [2.084, 13.245, 14.481], [3.214, 4.981, 14.163], [1.732, 4.623, 2.145]], "Sb": [[6.215, 11.755, 4.478], [5.225, 12.383, 12.049], [0.138, 5.766, 9.88], [9.004, 8.063, 8.44], [0.813, 8.021, 11.566], [11.089, 5.733, 8.194], [8.135, 10.889, 9.362], [11.964, 7.536, 0.746], [9.055, 8.233, 5.562], [7.494, 5.53, 0.128], [14.756, 11.091, 1.895], [3.137, 2.901, 7.675], [5.42, 8.533, 12.999], [0.94, 13.245, 7.439], [13.749, 9.931, 10.993], [10.478, 4.129, 2.454], [5.444, 14.45, 3.7], [0.477, 7.721, 4.645], [10.074, 1.502, 14.643], [5.885, 9.025, 2.715], [13.798, 4.217, 13.81], [10.68, 1.862, 6.148], [5.898, 14.118, 8.121], [1.445, 14.428, 3.693], [9.156, 9.49, 14.087], [11.499, 13.762, 12.235], [14.326, 0.51, 7.416], [3.496, 5.967, 5.263], [7.356, 4.043, 7.555], [9.013, 13.979, 13.841], [1.228, 11.663, 10.882], [1.432, 1.368, 0.19], [10.546, 2.067, 10.385], [2.912, 0.59, 11.411], [6.035, 4.685, 11.38], [10.996, 12.861, 7.833], [9.337, 14.223, 3.18], [14.476, 9.94, 8.153]], "Te": [[9.183, 4.524, 9.945], [1.038, 1.907, 9.337], [2.165, 9.351, 9.258], [0.933, 4.425, 4.82], [12.529, 1.166, 13.29], [10.992, 4.88, 14.737], [14.948, 1.631, 4.758], [5.312, 2.426, 9.482], [13.12, 6.127, 2.915], [7.675, 0.685, 4.946], [1.497, 8.272, 1.973], [9.405, 5.286, 5.672], [3.184, 12.169, 2.157], [12.221, 10.004, 2.796], [0.547, 14.382, 12.331], [11.423, 8.011, 11.391], [11.431, 1.476, 2.376], [9.147, 7.569, 1.732], [14.172, 7.149, 7.625], [14.929, 12.436, 4.954], [5.607, 9.844, 10.406], [2.594, 9.43, 5.724], [10.18, 11.979, 0.585], [8.338, 1.711, 12.186], [13.293, 13.372, 9.462], [5.283, 3.739, 5.115], [5.485, 3.445, 13.9], [7.524, 13.629, 10.443], [6.174, 7.974, 5.351], [14.824, 6.746, 14.219], [14.615, 3.149, 1.415], [1.645, 3.069, 12.981], [3.072, 5.759, 8.062], [8.955, 11.73, 4.836], [7.901, 7.259, 12.469], [2.783, 10.858, 13.148], [9.105, 0.828, 8.261], [7.786, 3.266, 1.979], [6.485, 6.609, 8.539], [6.626, 10.71, 14.521], [13.678, 13.795, 1.424], [3.197, 14.544, 5.94], [5.141, 6.347, 1.71], [11.61, 10.192, 7.173], [4.374, 14.678, 13.884], [12.017, 14.47, 5.579], [12.64, 5.344, 11.036], [3.578, 13.3, 9.702], [10.051, 10.796, 11.553], [7.106, 14.179, 1.32], [3.615, 6.115, 11.656], [14.114, 10.546, 14.249], [5.583, 11.416, 7.214], [3.353, 2.415, 1.959], [12.57, 3.192, 7.802]]}}, "run_times": ["melt and quench on a learned NEP in LAMMPS, and an anneal on PET-MAD-S 1.6, 6 runs (100 atoms): 843 to 2,086 s each on 4 vCPUs (AMD EPYC, Intel Xeon).", "r²SCAN+rVV10 relaxation in VASP, 4 runs (100 atoms): 835 to 1,449 s each on 16 vCPUs (AMD EPYC, Intel Xeon).", "r²SCAN response to a field in VASP, 3 runs (100 atoms): 2,217 to 10,781 s each on 16 vCPUs (AMD EPYC, Intel Xeon).", "r²SCAN+rVV10 force constants in VASP, 3 runs (100 atoms): 625 to 1,334 s each on 16 vCPUs (AMD EPYC, Intel Xeon).", "r²SCAN+rVV10 elastic constants in VASP, 4 runs (100 atoms): 1,023 to 2,519 s each on 16 vCPUs (AMD EPYC, Intel Xeon).", "HSE06 levels in VASP, 3 runs (100 atoms): 246 to 938 s each on 16 vCPUs (AMD EPYC).", "r²SCAN optical spectrum in VASP, 3 runs (100 atoms): 388 to 1,490 s each on 16 vCPUs (AMD EPYC, Intel Xeon)."]}